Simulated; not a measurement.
{"formula": "InTe2O5F", "space_group": "C222_1", "property": "orbital make-up of the electronic states", "method": {"name": "r²SCAN, with Löwdin's projections of the states", "program": "our DFT code", "known_error": "In our tests on 61 crystals, our DFT code and VASP agreed within 0.05 eV on a centre and 1 point on a share nine times in ten, but another choice of orbitals often changes a share by 10 to 60% of itself, and typically moves a centre by 0.1 eV, or by 0.3 for an early metal's d and 0.7 for a metal's p."}, "notes": ["Our DFT code projects the states on free atoms' orbitals, made orthogonal by Löwdin's method, and our own script averages over energy, so counts and shares are approximate.", "A shell's centre is the mean energy of the middle 80% of its filled states, over all its element's atoms, and its marks are the means around their 10% and 90% points. Its count includes its share of the bonds, so a formally empty shell has one too.", "What a shell has below the lowest energy that is counted, as in the 2s bands of N, O and F, is left out, so its count can be short.", "Energies are from the valence-band top, and states are counted down to −12 eV, or −17 for In 5s and Te 5s. A shell may have gaps between its marks, so its centre is a mean and needn't be a level. Weight in a distant band can pull a mark far out, and the centre too.", "The shares of the highest filled and the lowest empty state are means over any states that are degenerate with them. Those within 0.3 eV can differ, since a flatter band nearby can outweigh that state.", "The rest of the states lies in shells that aren't named, such as most elements' outer s, or in no orbital, as between the atoms.", "These states are calculated without spin–orbit coupling, which would split In 5p and Te 5p.", "The remaining notes are on the crystal's structure and ground state.", "The gap in r²SCAN is typically 20 to 30% too narrow, by our tests."], "structure": {"cell": {"a": 7.054, "b": 11.379, "c": 13.249}, "sites": [["In", "8c", 0.1481, 0.0979, 0.374], ["Te", "8c", 0.0866, 0.2311, 0.6088], ["Te", "8c", 0.177, 0.4477, 0.3538], ["O", "8c", 0.0168, 0.2172, 0.4737], ["O", "8c", 0.0554, 0.0431, 0.8742], ["O", "8c", 0.1384, 0.4016, 0.5854], ["O", "8c", 0.1527, 0.2661, 0.8372], ["O", "8c", 0.1844, 0.4834, 0.2161], ["F", "4a", 0.735, 0, 0], ["F", "4b", 0, 0.1752, 0.25]], "relaxed_in": "r²SCAN", "starting_structure": "a measured one from the Crystallography Open Database"}, "values": {"filled_shells": {"In 5s": {"electrons_per_atom": 0.5, "centre_eV": -5.49, "lower_mark_eV": -7.7, "upper_mark_eV": -2.5}, "In 5p": {"electrons_per_atom": 0.7, "centre_eV": -3.97, "lower_mark_eV": -6.4, "upper_mark_eV": -1.7}, "Te 5s": {"electrons_per_atom": 1.4, "centre_eV": -7.89, "lower_mark_eV": -10.8, "upper_mark_eV": -0.8}, "Te 5p": {"electrons_per_atom": 1.9, "centre_eV": -4.08, "lower_mark_eV": -6.3, "upper_mark_eV": -1.1}, "O 2p": {"electrons_per_atom": 5.0, "centre_eV": -2.5, "lower_mark_eV": -6.0, "upper_mark_eV": -0.7}, "F 2p": {"electrons_per_atom": 5.6, "centre_eV": -3.46, "lower_mark_eV": -5.2, "upper_mark_eV": -2.3}}, "shares_within_0.3_eV_of_the_valence_band_top_percent": {"O 2p": 71, "Te 5s": 12, "Te 5p": 12, "In 5p": 1, "F 2p": 1, "the rest": 3}, "shares_within_0.3_eV_of_the_conduction_band_bottom_percent": {"Te 5p": 55, "O 2p": 13, "In 5s": 10, "In 5p": 2, "F 2p": 1, "Te 5s": 1, "the rest": 18}, "shares_of_the_highest_filled_state_percent": {"O 2p": 70, "Te 5s": 14, "Te 5p": 12, "the rest": 4}, "shares_of_the_lowest_empty_state_percent": {"Te 5p": 68, "O 2p": 13, "In 5p": 1, "the rest": 18}}, "ground_state": {"method": "r²SCAN", "program": "our DFT code", "energy_above_hull_meV_per_atom": 0, "magnetic_order": "none"}, "run_times": {"this_property": ["Our DFT code, r²SCAN single point with density of states (36 atoms, 75 k-points, 500-point k-mesh for the density of states): 2.5 min on 16 vCPUs (AMD EPYC)."]}}